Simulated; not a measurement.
{"formula": "RbKPtSe2", "space_group": "Imm2", "property": "refractive index and optical absorption", "method": {"name": "r²SCAN+rVV10 by independent particles, moved to HSE06's gap, without excitons, local fields, phonons or spin–orbit coupling", "program": "dft", "known_error": "In our tests on 54 crystals with direct gaps over 1.2 eV, it missed the refractive index measured below the gap by 3% on average, while Abbe numbers were about a quarter too high, and absorption near the edge was often only half the measured."}, "notes": ["If p, d or f levels of Pt form a band edge, spin–orbit coupling mixes them, which can brighten a weak or forbidden transition, though not one that parity forbids, and can shrink the spread between polarisations.", "The onsets share the error of HSE06's gap. In our tests on nine compounds of Pd, Pt or Ir without moments, none an oxide, fluoride or chloride, HSE06 missed the measured gap by 0.3 eV on average, either way.", "Coordinates of k are in the reciprocal axes of the conventional cell.", "The remaining notes are on the crystal's structure and ground state.", "The gap in r²SCAN+rVV10 is typically 20 to 30% too narrow, by our tests."], "caution": "Some of these results are doubtful; see the notes after them.", "values": {"refractive_index_at_long_wavelengths": 2.36, "electronic_permittivity": 5.58, "refractive_index_at_589_nm": 2.56, "refractive_index_at_589_nm_by_polarisation": {"along a": 2.95, "along b": 2.56, "along c": 2.08}, "birefringence_at_long_wavelengths": 0.658, "birefringence_at_589_nm": 0.871, "abbe_number": null, "onset_of_direct_absorption_at_1_per_μm_eV": 2.74, "onset_above_band_gap_eV": 0.69, "onset_of_direct_absorption_at_10_per_μm_eV": 3.2, "direct_absorption_at_589_nm_per_μm": 0, "efficiency_of_an_ideal_solar_cell_0.5_μm_thick_by_direct_absorption_percent": 5.6}, "structure": {"cell": {"a": 3.765, "b": 7.461, "c": 9.84}, "sites": [["Rb", "2a", 0, 0, 0], ["K", "2a", 0, 0, 0.3963], ["Pt", "2b", 0, 0.5, 0.1952], ["Se", "4d", 0, 0.2182, 0.6956]], "relaxed_in": "r²SCAN+rVV10", "starting_structure": "a calculated one from the Open Quantum Materials Database"}, "ground_state": {"method": "r²SCAN+rVV10", "program": "dft", "energy_above_hull_meV_per_atom": 6, "magnetic_order": "none"}, "notes_on_the_results": {"notes": ["Every transition is moved up by 0.81 eV, which makes the least direct gap 2.66 eV, as in HSE06. The band gap in HSE06 is 2.05 eV, and without phonons nothing is absorbed between the two.", "The transition across r²SCAN+rVV10's least direct gap, at a point near k = (0.22, 0.47, 0), is forbidden or nearly so: its Kane energy 2|p|²/m is under 0.01 eV. The first transition at that point whose mean Kane energy is 1 eV or more lies 1.18 eV higher.", "Some polarisation reaches 1 per μm at 2.68 eV, and at 2.92 eV all of them do, a spread of 0.24 eV. By axis, it is first reached at 2.76 eV along a, 2.68 eV along b and 2.92 eV along c. In between, the strongest absorption falls back to 1.7 per μm, at 2.87 eV.", "Up to 10 eV, the mean ε₂, smoothed by 0.1 eV, has peaks of 11 at 3.9 eV and 7.7 at 6.2 eV.", "The mean index rises by 0.2042 from 656 to 486 nm, for an Abbe number of 7.6, which doesn't count, since the crystal absorbs at or near those wavelengths.", "Sunlight (AM1.5G) offers 13.5 mA/cm² above the band gap of 2.05 eV, of which a film 500 nm thick on a mirror, with no reflection at its front, absorbs 3.6 by direct transitions. With only the radiative loss of a perfect absorber with that gap, a film's efficiency would be 5.6%. With so indirect a gap a real film also absorbs with a phonon's help, as silicon does, and could be far more efficient.", "Spin–orbit coupling, which is left out, narrows the least direct gap by 0.12 eV, and may move the onsets by as much."]}, "run_times": {"this_property": ["HSE06 single point with band energies (5 atoms, 135 k-points, bands at 10 k-points): 16 s on 16 vCPUs (AMD EPYC).", "r²SCAN+rVV10 single point with independent-particle optics (5 atoms, 135 k-points, 65 bands, k·p interpolation between the k-points): 44 s on 4 vCPUs (Intel Xeon).", "r²SCAN+rVV10 single point with independent-particle optics (5 atoms, 135 k-points, 1 k-point for the optics, 15 empty bands): 20 s on 4 vCPUs (Intel Xeon).", "Together these used 8.5 vCPU-minutes."]}}